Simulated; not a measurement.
{"material": "amorphous SiO₂/largely crystalline HfO₂ with an oxide layer of 50% In and 50% Li", "family": "dipole layers between amorphous silica and largely crystalline hafnia", "design": {"dopant": "Li", "codopant": "In", "share": 50}, "added_cations_1e14_per_cm2": {"In": 3.63, "Li": 3.63}, "method": "Learned potentials made this structure. NEP89 quenched the two films, and PET-MAD relaxed them, and then, with every mass set to 25 u, melted the middle of the stack at 5000 K, held it at 3200 K for 4.5 ps, cooled it to 1400 K in 9 ps and then to 100 K, and relaxed it. r²SCAN at 500 eV (PAW, Γ point, dipole correction) then relaxed it for up to 12 steps, towards 0.12 eV/Å. Atoms tagged 0 stayed where the potentials put them, and those tagged 2 moved as one body. The undoped stacks' and crystalline oxides' values were calculated beforehand in the DFT code, with the same PAW files. A threshold shift is the vacuum step of a blank, which is the same stack with a layer of HfO₂, less this stack's.", "check_against_measurements": "This method missed its check: for six elements, differences between mean shifts were 0.32 V off, where 0.25 was allowed and predicting no change gives 0.44. That supports a large change's direction, and not its size. The other quantities are unchecked. No measured shift was compared for In. No measured shift was compared for Li.", "limits": "There is no silicon channel, gate metal or fixed charge, and the layer was put at the interface by hand. The potentials have no explicit long-range electrostatics. PET-MAD's energies favour large dipoles more than r²SCAN's do, so it probably exaggerates differences between layers. The slab's free faces can set its gap. The melt's height is fixed by an assumed volume for each oxide, which the added thickness mostly repeats.", "note": "This is one small glass. Its step scatters from glass to glass by 0.6 to 1.2 V, depending on the layer, so only the mean of many is a prediction. A state's shares are as the DFT code divides it among the atoms, and another division would give other shares.", "zero_of_the_shifts": "The blank only adds HfO₂ to HfO₂, which should shift nothing, yet its vacuum step lies 0.26 ± 0.05 V from that of the stack with no layer, for an unknown cause. So the zero of these shifts is unsure by about that much, and those from the blank were mostly more negative than the measured ones.", "threshold_shift_of_all_cells_V": {"mean": -0.662, "standard_error": 0.074, "cells": 127, "mean_from_the_stack_with_no_layer": -0.394}, "r2SCAN": {"vacuum_step_hafnia_less_silica_eV": -1.128, "slab_gap_eV": 3.419, "highest_filled_state_shares": {"O": 0.92, "Si": 0.0, "Hf": 0.03, "In": 0.01, "Li": 0.04}, "lowest_empty_state_shares": {"O": 0.55, "Si": 0.02, "Hf": 0.05, "In": 0.34, "Li": 0.04}, "threshold_shift_V": 0.121, "largest_force_left_eV_per_angstrom": 0.041, "dopants": {"In": {"effective_coordination_number": 4.35, "oxygen_bond_angstrom": 2.106, "share_of_its_oxygens_on_Si": 0.4, "share_of_its_oxygens_on_Hf": 0.53}, "Li": {"effective_coordination_number": 2.92, "oxygen_bond_angstrom": 1.934, "share_of_its_oxygens_on_Si": 0.18, "share_of_its_oxygens_on_Hf": 0.73}}, "Si_O_Si_bridges": 45, "oxygens_on_one_Si": 6, "O_O_bonds": 0}, "structure_from_the_learned_potentials": {"cell_angstrom": [10.5, 10.5, 28.0], "elements": "O Si O Si O O O O O O Si O Si O O O O Si O Si O O O Si O O Si O O O O Si Si Si O O Si O Si O O O O O O O Si Si Si O Si O Si Si O Si O O O O Si O Si Si O O O O O O Si O O Hf O O Hf Hf Hf Hf O Hf O O Hf O Hf Hf Hf Hf O Hf O O O Hf O O Hf Hf O O O O O O O O O O O Hf Hf O O O O O Hf O Hf Hf O Hf Hf O O O Hf O O O O O O O Hf O O O O O O O In Li Li Li In O O O In O O O In O O Li", "tags": "0111001110100100101001000110011000001110001100011101000001111011111110112112122221121222211112211221122221221212112122212112111222211211111212111111111111111111", "positions_angstrom": [[3.092, 1.121, 7.535], [9.94, 8.371, 11.45], [5.337, 5.779, 9.789], [5.81, 8.969, 10.767], [2.183, 6.984, 5.743], [3.866, 6.94, 7.784], [1.609, 2.398, 9.262], [10.434, 7.345, 10.333], [3.222, 8.312, 14.468], [9.058, 6.115, 8.453], [3.178, 10.338, 10.747], [5.565, 9.463, 7.376], [1.804, 0.98, 8.5], [0.463, 4.73, 9.756], [3.583, 2.873, 5.721], [0.832, 9.074, 6.382], [8.342, 3.54, 10.665], [8.568, 6.41, 6.942], [2.068, 10.295, 9.559], [7.041, 9.083, 7.938], [3.903, 4.361, 8.018], [0.031, 5.602, 14.593], [1.005, 6.893, 8.055], [4.42, 4.039, 6.503], [9.868, 6.897, 6.053], [5.954, 7.64, 11.667], [5.591, 1.446, 11.008], [9.535, 0.22, 5.374], [8.294, 2.97, 8.003], [8.692, 1.014, 9.998], [4.191, 9.075, 10.533], [8.001, 0.454, 5.907], [0.483, 0.132, 6.109], [3.167, 1.306, 5.93], [6.786, 10.088, 5.169], [8.024, 4.979, 6.32], [2.805, 5.418, 11.547], [6.909, 5.262, 11.933], [8.248, 4.34, 12.097], [7.524, 7.674, 7.184], [7.779, 2.079, 5.728], [0.487, 0.898, 7.555], [6.742, 8.793, 9.465], [9.551, 5.344, 12.161], [7.997, 10.326, 7.436], [5.934, 3.531, 6.71], [3.774, 6.914, 6.14], [7.955, 2.438, 9.55], [1.15, 3.377, 10.45], [0.004, 9.957, 11.348], [7.532, 3.424, 6.652], [4.056, 1.195, 10.564], [3.947, 5.738, 8.891], [5.308, 9.598, 5.779], [4.627, 8.132, 5.428], [0.841, 7.464, 6.531], [4.285, 0.281, 5.362], [6.371, 2.066, 9.712], [6.224, 10.432, 11.393], [8.425, 8.962, 11.29], [8.893, 0.066, 11.292], [4.343, 5.45, 5.676], [0.025, 6.196, 9.168], [5.657, 6.065, 11.374], [8.209, 3.511, 13.468], [10.311, 7.744, 12.905], [2.476, 3.869, 11.299], [2.826, 6.049, 10.032], [5.769, 2.288, 12.34], [1.712, 0.873, 5.297], [0.126, 6.111, 13.09], [2.498, 10.29, 12.216], [3.805, 3.125, 20.825], [6.613, 8.487, 17.545], [1.671, 6.113, 12.477], [9.005, 8.372, 22.779], [1.248, 8.468, 17.474], [10.302, 3.121, 22.407], [2.391, 8.373, 21.306], [5.054, 3.121, 22.409], [6.526, 10.121, 21.017], [6.905, 1.366, 17.018], [3.029, 1.333, 19.195], [9.054, 6.62, 20.821], [9.32, 10.246, 18.669], [9.005, 1.374, 22.779], [10.302, 6.62, 22.407], [10.303, 10.12, 22.408], [7.639, 1.371, 21.304], [0.968, 5.224, 16.327], [2.524, 8.429, 19.172], [3.797, 3.19, 18.653], [0.166, 10.117, 16.952], [9.054, 10.12, 20.822], [3.756, 8.374, 22.782], [6.551, 4.769, 17.387], [5.646, 0.891, 15.249], [3.756, 4.878, 22.783], [2.39, 4.874, 21.308], [3.688, 6.555, 18.777], [7.572, 6.629, 17.312], [0.946, 4.871, 22.829], [3.756, 1.374, 22.782], [9.006, 4.873, 22.78], [1.277, 6.623, 21.018], [8.215, 1.436, 15.462], [9.056, 3.121, 20.821], [6.199, 8.37, 22.827], [7.916, 1.36, 18.997], [6.527, 3.121, 21.018], [2.824, 10.003, 16.984], [5.053, 10.12, 22.408], [1.186, 1.556, 16.696], [7.883, 8.413, 19.211], [6.198, 1.371, 22.83], [7.988, 3.349, 17.071], [1.276, 3.121, 21.02], [1.277, 10.123, 21.019], [7.64, 4.871, 21.304], [8.019, 9.945, 17.103], [2.389, 1.372, 21.308], [9.19, 6.67, 18.629], [10.384, 8.451, 18.955], [7.639, 8.372, 21.304], [3.897, 10.019, 18.726], [2.593, 4.816, 19.186], [2.792, 2.746, 16.98], [3.805, 10.122, 20.824], [5.053, 6.62, 22.407], [6.526, 6.621, 21.017], [3.805, 6.624, 20.823], [0.142, 3.301, 16.5], [5.543, 2.799, 17.687], [0.948, 8.372, 22.831], [7.917, 4.867, 19.19], [1.044, 1.135, 14.775], [9.346, 3.288, 18.582], [5.401, 5.085, 15.823], [5.038, 5.097, 18.65], [0.948, 1.37, 22.831], [5.016, 8.119, 18.733], [6.198, 4.87, 22.829], [10.382, 5.001, 18.414], [2.587, 6.835, 17.098], [7.138, 1.689, 13.729], [2.388, 8.488, 12.911], [3.894, 3.691, 15.609], [9.243, 10.388, 15.606], [4.037, 6.584, 15.283], [10.481, 1.55, 18.513], [5.587, 10.422, 17.798], [2.616, 5.02, 15.276], [4.333, 9.809, 15.33], [8.796, 0.733, 12.742], [4.272, 5.694, 12.212], [10.478, 7.011, 16.888], [0.821, 1.022, 12.78], [5.5, 8.129, 15.924], [0.311, 2.545, 11.542], [9.061, 3.181, 15.256]]}, "structure_after_r2SCAN": {"cell_angstrom": [10.5, 10.5, 28.0], "elements": "O Si O Si O O O O O O Si O Si O O O O Si O Si O O O Si O O Si O O O O Si Si Si O O Si O Si O O O O O O O Si Si Si O Si O Si Si O Si O O O O Si O Si Si O O O O O O Si O O Hf O O Hf Hf Hf Hf O Hf O O Hf O Hf Hf Hf Hf O Hf O O O Hf O O Hf Hf O O O O O O O O O O O Hf Hf O O O O O Hf O Hf Hf O Hf Hf O O O Hf O O O O O O O Hf O O O O O O O In Li Li Li In O O O In O O O In O O Li", "tags": "0111001110100100101001000110011000001110001100011101000001111011111110112112122221121222211112211221122221221212112122212112111222211211111212111111111111111111", "positions_angstrom": [[3.092, 1.121, 7.535], [9.957, 8.405, 11.418], [5.347, 5.811, 9.763], [5.818, 9.015, 10.755], [2.183, 6.984, 5.743], [3.866, 6.94, 7.784], [1.629, 2.404, 9.255], [10.426, 7.38, 10.298], [3.405, 8.473, 14.231], [9.058, 6.115, 8.453], [3.194, 10.356, 10.711], [5.565, 9.463, 7.376], [1.804, 0.98, 8.5], [0.492, 4.754, 9.711], [3.583, 2.873, 5.721], [0.832, 9.074, 6.382], [8.337, 3.588, 10.596], [8.568, 6.41, 6.942], [2.078, 10.287, 9.532], [7.041, 9.083, 7.938], [3.903, 4.361, 8.018], [0.088, 5.557, 14.48], [1.005, 6.893, 8.055], [4.42, 4.039, 6.503], [9.868, 6.897, 6.053], [5.944, 7.689, 11.658], [5.589, 1.488, 10.968], [9.535, 0.22, 5.374], [8.294, 2.97, 8.003], [8.691, 1.032, 9.968], [4.214, 9.111, 10.47], [8.001, 0.454, 5.907], [0.483, 0.132, 6.109], [3.167, 1.306, 5.93], [6.786, 10.088, 5.169], [8.024, 4.979, 6.32], [2.836, 5.435, 11.535], [6.951, 5.348, 11.863], [8.288, 4.433, 11.996], [7.524, 7.674, 7.184], [7.779, 2.079, 5.728], [0.487, 0.898, 7.555], [6.771, 8.817, 9.47], [9.58, 5.446, 12.04], [7.997, 10.326, 7.436], [5.934, 3.531, 6.71], [3.774, 6.914, 6.14], [7.948, 2.449, 9.528], [1.169, 3.415, 10.412], [0.033, 9.975, 11.262], [7.532, 3.424, 6.652], [4.051, 1.228, 10.543], [3.947, 5.738, 8.891], [5.308, 9.598, 5.779], [4.627, 8.132, 5.428], [0.841, 7.464, 6.531], [4.285, 0.281, 5.362], [6.368, 2.065, 9.652], [6.217, 10.477, 11.384], [8.437, 8.994, 11.312], [8.938, 0.086, 11.249], [4.343, 5.45, 5.676], [0.022, 6.213, 9.158], [5.672, 6.116, 11.338], [8.283, 3.623, 13.363], [10.376, 7.799, 12.873], [2.492, 3.887, 11.286], [2.838, 6.059, 10.024], [5.812, 2.384, 12.253], [1.712, 0.873, 5.297], [0.16, 6.151, 13.011], [2.499, 10.322, 12.166], [4.113, 3.336, 20.532], [6.886, 8.68, 17.239], [1.698, 6.175, 12.407], [9.314, 8.582, 22.487], [1.529, 8.642, 17.2], [10.611, 3.331, 22.115], [2.699, 8.584, 21.014], [5.363, 3.332, 22.116], [6.834, 10.332, 20.724], [7.177, 1.566, 16.816], [3.29, 1.543, 18.887], [9.363, 6.831, 20.529], [9.597, 10.402, 18.391], [9.313, 1.584, 22.486], [10.61, 6.831, 22.114], [10.612, 10.331, 22.116], [7.948, 1.582, 21.011], [1.23, 5.367, 16.137], [2.814, 8.634, 18.882], [4.083, 3.408, 18.358], [0.438, 10.28, 16.715], [9.363, 10.33, 20.529], [4.065, 8.585, 22.49], [6.831, 4.98, 17.085], [5.855, 1.034, 15.046], [4.064, 5.088, 22.491], [2.698, 5.085, 21.015], [3.991, 6.76, 18.493], [7.845, 6.833, 17.014], [1.255, 5.082, 22.537], [4.064, 1.585, 22.489], [9.314, 5.083, 22.487], [1.586, 6.834, 20.726], [8.452, 1.628, 15.273], [9.364, 3.332, 20.528], [6.507, 8.581, 22.535], [8.207, 1.563, 18.717], [6.836, 3.331, 20.726], [3.09, 10.224, 16.708], [5.362, 10.331, 22.116], [1.485, 1.713, 16.536], [8.171, 8.614, 18.916], [6.506, 1.581, 22.537], [8.268, 3.574, 16.804], [1.585, 3.332, 20.727], [1.585, 10.334, 20.727], [7.949, 5.082, 21.011], [8.299, 10.115, 16.827], [2.698, 1.583, 21.015], [9.464, 6.863, 18.344], [10.679, 8.614, 18.687], [7.948, 8.582, 21.012], [4.178, 10.221, 18.447], [2.886, 5.027, 18.885], [3.076, 2.978, 16.692], [4.113, 10.333, 20.531], [5.362, 6.831, 22.115], [6.834, 6.831, 20.724], [4.114, 6.835, 20.531], [0.409, 3.452, 16.376], [5.827, 3.013, 17.418], [1.256, 8.582, 22.539], [8.212, 5.082, 18.898], [1.204, 1.308, 14.632], [9.645, 3.482, 18.294], [5.634, 5.27, 15.541], [5.336, 5.314, 18.363], [1.256, 1.581, 22.539], [5.3, 8.322, 18.434], [6.506, 5.081, 22.537], [10.683, 5.214, 18.186], [2.884, 7.022, 16.822], [7.257, 1.808, 13.595], [2.268, 8.537, 12.877], [4.122, 3.891, 15.271], [9.513, 10.613, 15.362], [4.275, 6.755, 14.994], [10.763, 1.706, 18.296], [5.885, 10.622, 17.585], [2.811, 5.214, 14.988], [4.54, 9.968, 15.048], [8.899, 0.782, 12.684], [4.307, 5.712, 12.191], [10.766, 7.186, 16.603], [0.869, 1.106, 12.675], [5.745, 8.327, 15.63], [0.283, 2.628, 11.489], [9.303, 3.375, 15.051]]}, "run_times": ["melt and quench of 2 cells with the learned potential PET-MAD, 64 runs (160 atoms): 4,083 to 8,524 s each on 4 vCPUs (AMD EPYC).", "r²SCAN relaxation, 127 runs (160 atoms): 105 to 904 s each on 16 vCPUs (AMD EPYC, Intel Xeon).", "HSE06 single point, 4 runs (160 atoms): 442 to 1,433 s each on 16 vCPUs (AMD EPYC, Intel Xeon)."]}